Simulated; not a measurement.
{"formula": "RbK3Np2Te6", "space_group": "C2/m", "property": "refractive index and optical absorption", "method": {"name": "r²SCAN+rVV10 by independent particles, moved to HSE06's gap, without excitons, local fields, phonons or spin–orbit coupling", "program": "dft", "known_error": "We have no test on magnets, and in our tests on 54 other crystals with direct gaps over 1.2 eV, it missed the refractive index measured below the gap by 3% on average."}, "notes": ["In a magnet one shift for all transitions is crude, and those within an ion's own shell, which colour many such crystals, are missing. With Np, spin–orbit coupling could lower the edge by anything from almost nothing to about 1.2 eV, and no value from this spectrum is corrected for that. If p, d or f levels of Np and Te form a band edge, spin–orbit coupling mixes them, which can brighten a weak or forbidden transition, though not one that parity forbids, and can shrink the spread between polarisations. r²SCAN+rVV10 misplaces the f levels of Np, so the transitions from or to them are unreliable.", "Spin–orbit coupling, which is left out, splits a partly filled f shell, and may change the gap and this spectrum markedly.", "The onsets share the error of HSE06's gap. We have no test on such magnets, and in our tests on four magnetic dioxides of actinides HSE06 missed the measured gap by 0.3 eV on average.", "The remaining notes are on the crystal's structure and ground state.", "A partly filled 5f shell has several states in r²SCAN, and a calculation can end in one that is up to 0.1 eV per atom above the lowest, with another gap and another ranking of the magnetic orders.", "The ground state's moments on neptunium are the spins alone, without the orbital moments that spin–orbit coupling brings. The real moments on neptunium, and their order, may be quite different, or they may vanish.", "With moments on an open 5f shell, the gap in r²SCAN+rVV10 was typically one to two thirds of HSE06's in our tests, both without spin–orbit coupling, which may narrow them.", "With spin–orbit coupling a gap in r²SCAN+rVV10 is usually too narrow, so it needn't be nearer the real one than the gap without.", "r²SCAN+rVV10 can choose the wrong magnetic order, or give one to a crystal that really has none."], "caution": "The crystal's structure or ground state is in some doubt; see the notes after the results.", "values": {"refractive_index_at_long_wavelengths": 2.56, "electronic_permittivity": 6.56, "refractive_index_at_589_nm": 2.74, "refractive_index_at_589_nm_by_polarisation": {"at 4° from c": 2.45, "at 24° from a": 2.8, "at 17° from b": 2.97}, "birefringence_at_long_wavelengths": 0.354, "birefringence_at_589_nm": 0.513, "abbe_number": null, "onset_of_direct_absorption_at_1_per_μm_eV": 1.17, "onset_above_band_gap_eV": 0.15, "onset_of_direct_absorption_at_10_per_μm_eV": 1.84, "direct_absorption_at_589_nm_per_μm": 13, "efficiency_of_an_ideal_solar_cell_0.5_μm_thick_by_direct_absorption_percent": 27.6}, "structure": {"cell": {"a": 20.808, "b": 4.604, "c": 9.911, "beta": 104.35}, "sites": [["Rb", "2a", 0, 0, 0], ["K", "2c", 0, 0, 0.5], ["K", "4i", 0.3466, 0, 0.1637], ["Np", "4i", 0.3308, 0, 0.6643], ["Te", "4i", 0.1771, 0, 0.132], ["Te", "4i", 0.1764, 0, 0.5582], ["Te", "4i", 0.4754, 0, 0.7271]], "relaxed_in": "r²SCAN+rVV10", "starting_structure": "a calculated one from the Alexandria database"}, "ground_state": {"method": "r²SCAN+rVV10", "program": "dft", "energy_above_hull_meV_per_atom": 55, "magnetic_order": "antiferromagnetic"}, "notes_on_the_results": {"notes": ["Every transition is moved up by 0.50 eV, which makes the least direct gap 1.03 eV, as in HSE06. That is also its band gap, to within 0.02 eV.", "The transition across r²SCAN+rVV10's least direct gap is forbidden or nearly so: its Kane energy 2|p|²/m is under 0.01 eV. The first transition at that point whose mean Kane energy is 1 eV or more lies 2.31 eV higher.", "Some polarisation reaches 1 per μm at 1.15 eV, and at 1.42 eV all of them do, a spread of 0.27 eV. The first polarisation lies at 42° from a and the last at 18° from c, 79° apart.", "Up to 8 eV, the mean ε₂, smoothed by 0.1 eV, has peaks of 5.9 at 4.0 eV and 6.1 at 6.6 eV.", "Light of 589 nm lies above the direct gap, so the index there is the real part of a complex one, which we haven't tested and which can change fast with the wavelength. The mean index doesn't rise from 656 nm to 486, where it is 2.70 and 2.68, so it has no Abbe number.", "Sunlight (AM1.5G) offers 47.2 mA/cm² above the band gap of 1.02 eV, of which a film 500 nm thick on a mirror, with no reflection at its front, absorbs 41.4. With only the radiative loss of a perfect absorber with that gap, a film's efficiency would be 27.6%.", "The remaining notes are on the crystal's structure and ground state.", "Against the structure on which the magnetic orders were first compared, the lowest one's relaxation strains the crystal by up to 1.5%.", "The ground state's band edges weren't searched for again with spin–orbit coupling, so its gap with that may be too wide."]}, "run_times": {"this_property": ["HSE06 single point with band energies, 2 runs (24 atoms, 6 k-points, bands at 6 k-points, spin-polarised): 36 to 43 min each on 32 vCPUs (Intel Xeon).", "PBEsol+U single point, 2 runs (24 atoms, 4 k-points, spin-polarised): 72 s to 19 min each on 4 vCPUs (Intel Xeon).", "PBEsol+U search for the lowest filling of the orbitals (24 atoms, 4 k-points, spin-polarised, light settings): 5.6 min on 16 vCPUs (Intel Xeon).", "r²SCAN+rVV10 single point with independent-particle optics (24 atoms, 96 k-points, 202 empty bands, k·p interpolation between the k-points, spin-polarised): 2.4 h on 32 vCPUs (Intel Xeon).", "r²SCAN+rVV10 single point with independent-particle optics (24 atoms, 96 k-points, 1 k-point for the optics, 90 empty bands, spin-polarised): 16 min on 16 vCPUs (Intel Xeon).", "Together these used 127 vCPU-hours."]}}